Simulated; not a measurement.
{"material": "amorphous Zn₄₂In₃₀Mg₂₈ oxide", "family": "amorphous oxide semiconductors", "design": {"base": "Zn", "second": "In", "second_percent": 30, "third": "Mg", "third_percent": 28, "fourth": null, "fourth_percent": 0}, "nominal_atomic_percent": {"In": 13.95, "Mg": 13.02, "O": 53.49, "Zn": 19.53}, "method": "One cell of this glass, which learned potentials quenched from the melt and DFT then relaxed. One cell's values scatter about the glass's. Springs kept the hot anions from pairing. So fast a quench leaves more disorder than a real glass has, and the composition may really crystallise or unmix. VASP then calculated the cells in r²SCAN+rVV10 at one k-point, without spin. A cell counts as relaxed if no force is over 0.15 eV/Å. A learned potential proposes how the ions follow a strain or a field, and directions in which it slides are pinned. That can leave one cell's modulus a fifth too high. The moduli are Voigt's averages, an upper bound. Neighbours are counted within 1.32 times the cation's usual distance to its three nearest anions, and their means are over the cations. The mean bond length averages each kind of bond's median. The formation energy is from the elements' crystals and molecules, whose runs had their own cutoff and k-meshes, with no correction. The electrons' responses are plain r²SCAN's. ε∞ is from our DFT code, by perturbation theory on a 3×3×3 mesh, with the cells as VASP had relaxed them. The ions' part of κ is VASP's, with Born charges from a finite field at one k-point. The spectrum is VASP's, of independent electrons on a 3×3×3 mesh, with the empty bands raised by HSE06's shift. Tauc's line is fitted where α is 30,000 to 200,000 per cm, and no gap is given where it ends well below the cells' lowest transitions. The index is at 633 nm, from our DFT code's ε∞, with that spectrum's dispersion.", "check_against_measurements": {"summary": "Against measurements on dense films and bulk glasses of oxides and oxynitrides, this method's mean error, and its root-mean-square error in a change, were: density 1% low and 5% (45 cases); Young's modulus 18% low and 21% (29 cases); index 1% high and 3% (34 cases); dielectric constant κ 3% low and 37% (76 cases); Tauc gap 13% low and 23% (31 cases, and 1 with no value). Over amorphous materials of all sorts, they were 1% high and 2% for 50 bond lengths, and 1% high and 13% for 53 coordination numbers. No formation energy or thermal conductivity was compared. Those cases had ε∞ from VASP's finite field at one k-point, so the index and κ with our DFT code's ε∞ haven't been compared with measurements.", "properties": {"density": {"bar": "met", "least_change_taken_as_resolved": "12%"}, "Young's modulus": {"bar": "missed, with an error in a change of 21% (23% among films), against a bar of 11% and 64% for predicting no change", "least_change_taken_as_resolved": "26%"}, "refractive index": {"bar": "missed, with an error in a change of 4.1% among films, against a bar of 3.5% and 19% for predicting no change", "least_change_taken_as_resolved": "7%"}, "dielectric constant κ": {"bar": "missed, with an error in a change of 37% (45% among films), against a bar of 15% and 90% for predicting no change", "least_change_taken_as_resolved": "57%"}, "mean bond length": {"bar": "missed, with an error in a change of 2.7% among films, against a bar of 2% and 22% for predicting no change", "least_change_taken_as_resolved": "4%"}, "mean coordination number": {"bar": "missed, with an error in a change of 13% (15% among films), against a bar of 10% and 69% for predicting no change", "least_change_taken_as_resolved": "17%"}}}, "atoms_in_the_cell": {"In": 14, "Mg": 13, "O": 54, "Zn": 20}, "density_g_per_cm3": 5.54, "youngs_modulus_gpa": 113.524, "mean_coordination": 4.766, "mean_bond_length_angstrom": 2.057, "formation_energy_ev_per_atom": -1.952, "static_dielectric_constant": 12.305, "refractive_index": 2.074, "bulk_modulus_gpa": 115.164, "shear_modulus_gpa": 42.496, "electronic_dielectric_constant": 4.069, "hse06_gap_between_levels_at_gamma_ev": 2.306, "failures": [], "structure_from_the_learned_potential": {"cubic_cell_side_angstrom": 10.736, "positions_angstrom": {"In": [[6.849, 2.056, 9.314], [10.674, 5.203, 5.574], [5.115, 7.44, 7.497], [10.081, 0.665, 8.607], [1.76, 6.294, 0.187], [5.744, 2.9, 3.984], [4.777, 10.393, 9.758], [4.099, 4.467, 8.875], [3.606, 9.178, 2.166], [6.238, 0.905, 1.683], [6.395, 4.835, 0.995], [9.46, 6.668, 0.455], [0.347, 4.425, 8.66], [0.991, 3.632, 2.377]], "Mg": [[7.347, 7.814, 5.45], [6.738, 8.189, 1.907], [8.572, 2.888, 6.362], [2.104, 1.667, 9.697], [7.119, 5.156, 8.718], [5.725, 10.5, 4.873], [3.244, 1.154, 4.207], [9.099, 6.777, 3.39], [10.25, 8.663, 6.1], [1.578, 9.456, 10.598], [4.89, 1.973, 7.237], [8.921, 6.436, 7.32], [0.692, 0.987, 1.615]], "O": [[0.623, 2.342, 8.561], [8.686, 9.672, 8.937], [2.207, 5.582, 8.949], [3.129, 8.338, 7.025], [5.138, 1.526, 10.632], [4.453, 4.298, 0.326], [7.346, 3.862, 5.035], [9.952, 2.551, 1.935], [10.674, 7.357, 2.38], [8.381, 1.602, 7.857], [3.327, 7.525, 3.432], [6.97, 6.402, 6.909], [8.431, 6.593, 9.256], [6.065, 3.538, 7.853], [2.75, 10.527, 9.326], [4.953, 1.581, 5.385], [0.028, 7.105, 7.493], [9.271, 6.859, 5.361], [1.507, 1.851, 3.448], [5.446, 6.027, 9.285], [0.381, 7.881, 10.419], [1.507, 4.154, 6.53], [4.268, 5.534, 6.879], [9.659, 10.591, 2.347], [0.071, 9.683, 4.584], [8.212, 5.667, 1.909], [5.495, 6.667, 1.599], [0.118, 0.192, 10.494], [9.444, 4.504, 7.272], [7.017, 3.172, 2.249], [5.591, 8.668, 5.802], [7.669, 8.163, 3.559], [3.382, 2.565, 8.352], [2.197, 5.35, 2.068], [5.433, 9.669, 1.197], [0.335, 9.864, 7.576], [1.918, 2.423, 0.74], [9.649, 1.934, 5.077], [0.013, 5.007, 10.673], [5.609, 8.584, 9.24], [7.859, 1.096, 0.246], [3.992, 10.089, 4.005], [1.783, 10.039, 1.74], [7.128, 0.551, 3.596], [2.208, 0.782, 6.021], [5.875, 0.495, 8.099], [8.333, 9.459, 6.016], [4.483, 4.619, 4.207], [8.212, 8.438, 0.67], [4.505, 1.823, 2.647], [7.59, 3.892, 10.201], [3.072, 7.977, 0.332], [1.668, 6.401, 5.25], [10.283, 4.774, 3.606]], "Zn": [[1.94, 6.842, 7.315], [10.299, 8.476, 8.81], [8.716, 2.913, 0.637], [3.798, 2.662, 1.063], [0.321, 9.214, 2.743], [1.482, 6.777, 3.367], [7.566, 10.451, 7.425], [8.657, 9.803, 4.02], [3.034, 4.971, 5.476], [6.008, 4.853, 6.115], [2.259, 10.082, 7.376], [9.058, 10.23, 0.485], [7.483, 8.277, 9.6], [4.77, 7.254, 10.587], [4.095, 5.84, 2.734], [9.002, 1.464, 3.349], [3.706, 8.479, 5.108], [0.505, 0.841, 4.904], [1.902, 2.371, 6.974], [8.492, 4.1, 3.274]]}}, "structure_relaxed_by_dft": {"cubic_cell_side_angstrom": 10.707, "positions_angstrom": {"In": [[6.819, 2.05, 9.276], [10.647, 5.2, 5.564], [5.109, 7.434, 7.482], [10.038, 0.661, 8.584], [1.759, 6.269, 0.205], [5.747, 2.877, 3.971], [4.758, 10.364, 9.741], [4.09, 4.457, 8.86], [3.605, 9.155, 2.16], [6.229, 0.92, 1.673], [6.38, 4.831, 0.958], [9.434, 6.644, 0.452], [0.327, 4.422, 8.651], [0.977, 3.634, 2.367]], "Mg": [[7.328, 7.793, 5.43], [6.716, 8.18, 1.902], [8.548, 2.882, 6.346], [2.081, 1.669, 9.67], [7.115, 5.122, 8.66], [5.701, 10.469, 4.857], [3.234, 1.155, 4.186], [9.082, 6.756, 3.375], [10.244, 8.63, 6.081], [1.572, 9.431, 10.569], [4.848, 1.958, 7.217], [8.894, 6.421, 7.295], [0.681, 0.99, 1.614]], "O": [[0.598, 2.342, 8.539], [8.654, 9.643, 8.908], [2.196, 5.554, 8.945], [3.131, 8.322, 7.026], [5.125, 1.532, 10.601], [4.428, 4.299, 0.331], [7.348, 3.847, 5.005], [9.917, 2.551, 1.945], [10.649, 7.33, 2.347], [8.345, 1.6, 7.831], [3.328, 7.503, 3.421], [6.949, 6.381, 6.879], [8.417, 6.564, 9.226], [6.027, 3.531, 7.812], [2.736, 10.506, 9.313], [4.942, 1.576, 5.369], [0.033, 7.065, 7.475], [9.246, 6.847, 5.345], [1.5, 1.852, 3.441], [5.473, 5.995, 9.283], [0.386, 7.852, 10.381], [1.501, 4.151, 6.511], [4.237, 5.55, 6.891], [9.634, 10.564, 2.35], [0.111, 9.628, 4.567], [8.183, 5.649, 1.9], [5.491, 6.652, 1.602], [0.118, 0.19, 10.468], [9.4, 4.49, 7.258], [6.984, 3.158, 2.217], [5.582, 8.654, 5.788], [7.655, 8.142, 3.545], [3.355, 2.561, 8.34], [2.209, 5.327, 2.08], [5.432, 9.651, 1.193], [0.334, 9.841, 7.548], [1.893, 2.426, 0.736], [9.633, 1.905, 5.092], [0.014, 4.974, 10.677], [5.584, 8.559, 9.219], [7.845, 1.087, 0.228], [3.977, 10.063, 3.996], [1.791, 10.029, 1.73], [7.112, 0.56, 3.595], [2.227, 0.783, 6.006], [5.843, 0.485, 8.073], [8.325, 9.423, 6.006], [4.524, 4.628, 4.25], [8.188, 8.404, 0.667], [4.486, 1.817, 2.643], [7.582, 3.879, 10.15], [3.061, 7.961, 0.331], [1.665, 6.408, 5.241], [10.258, 4.775, 3.594]], "Zn": [[1.952, 6.818, 7.318], [10.266, 8.447, 8.78], [8.701, 2.898, 0.623], [3.776, 2.656, 1.06], [0.331, 9.187, 2.718], [1.482, 6.763, 3.353], [7.528, 10.424, 7.39], [8.65, 9.774, 4.013], [3.027, 4.984, 5.474], [5.968, 4.853, 6.055], [2.263, 10.062, 7.368], [9.035, 10.188, 0.482], [7.451, 8.245, 9.568], [4.751, 7.223, 10.557], [4.099, 5.814, 2.736], [8.985, 1.469, 3.355], [3.675, 8.456, 5.103], [0.52, 0.82, 4.907], [1.875, 2.366, 6.957], [8.464, 4.096, 3.247]]}}, "run_times": ["r²SCAN response to a field in our DFT code, 4 runs (99 to 101 atoms): 27 to 33 s each on one H100."]}